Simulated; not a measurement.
{"material": "amorphous In₉₅Sn₅ oxide", "nominal_atomic_percent": {"In": 37.62, "O": 60.4, "Sn": 1.98}, "how_its_cells_were_made": "The learned potential PET-MAD-S 1.6 cooled 6 melts of about 101 atoms (starting temperature 3200 to 3600 K) at 73 to 210 K/ps, with its pressure corrected to DFT's, to 45% of their starting temperature, and then to 300 K in a few ps. VASP, in r²SCAN+rVV10 without spin, then relaxed each glass's atoms and volume at 0 K. Springs kept the hot anions from pairing. So fast a quench leaves more disorder than a real glass has, and the composition may really crystallise or unmix.", "cell": "Number 5 of 6. One cell's values scatter about the glass's.", "atoms_in_the_cell": {"In": 38, "O": 61, "Sn": 2}, "structure": {"method": "A learned potential's quench, last relaxed in r²SCAN+rVV10 by our DFT code.", "cubic_cell_side_angstrom": 10.99, "positions_angstrom": {"In": [[6.49, 1.99, 2.53], [0.13, 8.34, 9.26], [1.43, 0.03, 4.6], [7.49, 6.92, 3.01], [3.16, 3.56, 0.18], [9.23, 3.02, 0.32], [7.74, 9.61, 8.22], [1.39, 5.6, 5.94], [10.0, 5.32, 3.35], [8.12, 2.6, 8.17], [2.91, 6.2, 9.54], [4.52, 0.54, 6.91], [6.95, 4.1, 5.53], [9.38, 10.83, 10.74], [4.46, 9.38, 9.83], [6.03, 5.95, 8.47], [4.16, 9.21, 3.89], [8.42, 7.29, 10.9], [10.65, 0.54, 7.63], [2.21, 0.67, 9.68], [9.2, 6.08, 7.78], [2.61, 5.81, 2.69], [0.54, 8.68, 2.12], [0.75, 3.73, 8.55], [0.91, 2.53, 2.3], [6.73, 8.34, 5.78], [7.64, 0.55, 5.63], [3.63, 3.0, 4.2], [10.37, 8.5, 5.49], [0.14, 5.89, 0.53], [6.43, 4.33, 0.49], [9.6, 0.2, 2.84], [4.99, 7.15, 1.05], [6.47, 9.95, 1.89], [3.32, 0.33, 1.71], [2.55, 8.85, 6.81], [5.92, 1.24, 10.29], [4.64, 6.2, 5.09]], "O": [[7.1, 5.84, 10.23], [5.03, 1.87, 8.48], [1.99, 1.67, 0.66], [9.12, 6.27, 1.61], [7.73, 0.58, 3.58], [10.66, 4.74, 6.93], [6.28, 10.25, 9.52], [8.76, 0.48, 8.75], [3.35, 5.91, 0.68], [6.77, 2.23, 6.51], [0.85, 7.9, 0.19], [3.31, 10.39, 5.41], [6.7, 6.22, 4.92], [3.97, 0.27, 10.71], [9.98, 6.32, 9.76], [3.63, 2.33, 6.2], [10.17, 1.31, 1.11], [8.87, 3.95, 4.62], [10.3, 7.74, 7.41], [2.68, 3.78, 2.27], [5.07, 0.27, 2.85], [5.15, 4.89, 6.82], [2.43, 4.93, 7.65], [2.46, 1.45, 3.45], [0.59, 4.27, 4.39], [0.69, 10.16, 6.43], [4.51, 8.03, 6.02], [7.75, 4.65, 7.55], [7.28, 7.52, 7.69], [7.35, 2.83, 10.09], [8.57, 9.61, 6.12], [1.45, 4.78, 10.29], [2.3, 9.78, 2.77], [9.28, 1.63, 6.42], [5.67, 3.24, 4.01], [0.71, 6.59, 2.58], [6.17, 10.33, 6.57], [2.05, 7.82, 8.56], [0.39, 10.64, 9.47], [6.03, 5.67, 2.04], [1.45, 7.59, 5.45], [3.06, 5.0, 4.69], [5.07, 2.68, 0.8], [2.52, 2.63, 9.13], [6.34, 8.8, 3.76], [7.06, 8.09, 1.23], [7.33, 0.53, 0.83], [0.76, 2.23, 6.92], [10.67, 4.07, 1.57], [7.82, 3.41, 1.78], [9.24, 7.09, 4.32], [4.03, 7.23, 3.24], [9.7, 9.61, 1.45], [10.83, 9.76, 3.85], [3.29, 10.34, 8.25], [9.98, 2.95, 9.34], [4.57, 9.16, 1.04], [9.06, 8.95, 9.77], [4.48, 4.57, 9.52], [10.84, 1.58, 3.98], [4.74, 7.34, 9.64]], "Sn": [[10.45, 3.02, 5.51], [3.97, 3.48, 7.83]]}}, "density": {"method": "The volume that VASP's r²SCAN+rVV10 gave after the learned potential's quench.", "known_error": "It was 4% from the measured density (root mean square) in 45 oxide glasses and dense films.", "g_per_cm3": 6.98}, "thermal_conductivity": {"method": "Calculated by the harmonic theory of Allen and Feldman, in r²SCAN+rVV10 without spin, by our plane-wave PAW DFT code. That relaxed the cell's atoms again at its volume, to 0.003 eV/Å, and found its force constants by perturbation theory, at 500 eV and Γ. They were interpolated to 4×4×4 wavevectors, with the long-ranged forces of the Born charges. A mode's diffusivity sums its couplings to the others by the heat flux, and we gave that sum's delta function a Gaussian's standard deviation of 0.99 meV, which is four spacings of the lower half of the modes. The modes have Bose–Einstein statistics, and the structure is frozen at every temperature. Anharmonicity, the long free paths of sound waves, any electrons' heat and a film's interfaces are left out.", "known_error": "It usually reads low, and it failed its check on films. For about 55 bulk oxide glasses at room temperature, it gave a median 0.8 of the measured value, and 0.65 to 1.1 for eight in ten. About a quarter of those were measured as diffusivities, which we multiplied by our own heat capacities. For 19 oxide and nitride films the median was 0.8 too, but that range was 0.5 to 1.6, and it predicted the changes between one laboratory's films no better than assuming none. In–Zn and In–Ga–Zn oxides read 0.45 to 0.75, and no oxide of Hf or Zr could be checked. Other temperatures are nearly unchecked, and the cold values can be much lower still, as Si₃N₄'s was at 100 K.", "at_300_k_w_per_m_k": 0.851, "along_x_y_and_z_at_300_k_w_per_m_k": [0.803, 0.861, 0.888], "by_temperature_w_per_m_k": {"100 K": 0.477, "150 K": 0.628, "200 K": 0.732, "250 K": 0.803, "300 K": 0.851, "400 K": 0.907, "500 K": 0.938, "600 K": 0.955}}, "dielectric_response": {"method": "Perturbation theory in r²SCAN+rVV10 by our DFT code, on a shifted 2×2×2 mesh, with the ions' part from the harmonic modes at Γ. One soft mode can dominate that part in a cell.", "known_error": "These weren't themselves checked against measurements. In 356 oxide cells both constants were a median 2% above those of a method in VASP, whose static constant erred by about 25% against measured oxides. That one was 1.6 to 1.8 times too high for five of nine films with much La or Zr, and only 0.4 to 0.6 of the four highest measured constants, those of Nb₂O₅, SrTa₂O₆, LaLuO₃ and a bismuth borate.", "electronic_dielectric_constant": 4.59, "static_dielectric_constant": 16.6, "mean_born_charges_e": {"In": 3.27, "O": -2.17, "Sn": 4.04}}, "notes_on_the_results": {"remarks": ["1 of the 6 melts showed Bragg peaks at first, and ended amorphous only when cooled again, faster."]}, "run_times": ["r²SCAN+rVV10 relaxation, perturbation theory with a field and Allen–Feldman sums in our DFT code (101 atoms): 673 s on 16 vCPUs (AMD EPYC)."]}